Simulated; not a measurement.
{"formula": "C6H12O", "space_group": "Pc", "property": "orbital make-up of the electronic states", "method": {"name": "r²SCAN+rVV10, with Löwdin's projections of the states", "program": "our DFT code", "known_error": "In our tests on 61 crystals, our DFT code and VASP agreed within 0.05 eV on a centre and 1 point on a share nine times in ten, but another choice of orbitals often changes a share by 10 to 60% of itself, and typically moves a centre by 0.1 eV, or by 0.3 for an early metal's d and 0.7 for a metal's p."}, "notes": ["Our DFT code projects the states on free atoms' orbitals, made orthogonal by Löwdin's method, and our own script averages over energy, so counts and shares are approximate.", "A shell's centre is the mean energy of the middle 80% of its filled states, over all its element's atoms, and its marks are the means around their 10% and 90% points. Its count includes its share of the bonds, so a formally empty shell has one too.", "What a shell has below the lowest energy that is counted, as in the 2s bands of N, O and F, is left out, so its count can be short.", "Energies are from the valence-band top, and states are counted down to −12 eV. A shell may have gaps between its marks, so its centre is a mean and needn't be a level. Weight in a distant band can pull a mark far out, and the centre too.", "The shares of the highest filled and the lowest empty state are means over any states that are degenerate with them. Those within 0.3 eV can differ, since a flatter band nearby can outweigh that state.", "The rest of the states lies in shells that aren't named, such as most elements' outer s, or in no orbital, as between the atoms.", "The remaining notes are on the crystal's structure and ground state.", "In a crystal of molecules, the gap in r²SCAN+rVV10 was typically 35 to 45% narrower than by G₀W₀ in our tests."], "structure": {"cell": {"a": 11.876, "b": 6.284, "c": 7.939, "beta": 107.72}, "sites": [["C", "2a", 0, 0.0188, 0], ["C", "2a", 0.0486, 0.4032, 0.0826], ["C", "2a", 0.0838, 0.2037, 0.001], ["C", "2a", 0.3012, 0.2051, 0.4734], ["C", "2a", 0.3368, 0.4035, 0.391], ["C", "2a", 0.383, 0.0181, 0.4716], ["C", "2a", 0.4665, 0.4591, 0.4797], ["C", "2a", 0.5128, 0.075, 0.5584], ["C", "2a", 0.5465, 0.2715, 0.4729], ["C", "2a", 0.8379, 0.2757, 0.9951], ["C", "2a", 0.8711, 0.0789, 0.9103], ["C", "2a", 0.9197, 0.4614, 0.9912], ["H", "2a", 0.0109, 0.0291, 0.6369], ["H", "2a", 0.0234, 0.1203, 0.4348], ["H", "2a", 0.0611, 0.375, 0.2237], ["H", "2a", 0.0822, 0.2397, 0.8649], ["H", "2a", 0.1065, 0.4635, 0.5761], ["H", "2a", 0.1746, 0.1581, 0.0729], ["H", "2a", 0.2097, 0.1619, 0.4035], ["H", "2a", 0.28, 0.462, 0.8989], ["H", "2a", 0.3047, 0.2413, 0.6102], ["H", "2a", 0.3228, 0.3753, 0.2495], ["H", "2a", 0.3594, 0.1205, 0.0372], ["H", "2a", 0.3702, 0.0295, 0.8341], ["H", "2a", 0.4804, 0.4998, 0.6191], ["H", "2a", 0.4925, 0.4016, 0.9176], ["H", "2a", 0.5289, 0.1088, 0.6994], ["H", "2a", 0.5377, 0.2357, 0.3341], ["H", "2a", 0.571, 0.0568, 0.0493], ["H", "2a", 0.6845, 0.3307, 0.6824], ["H", "2a", 0.6981, 0.4574, 0.96], ["H", "2a", 0.8116, 0.0517, 0.4172], ["H", "2a", 0.8453, 0.2389, 0.1338], ["H", "2a", 0.8571, 0.113, 0.7698], ["H", "2a", 0.8936, 0.3987, 0.5525], ["H", "2a", 0.9074, 0.5021, 0.8523], ["O", "2a", 0.6683, 0.3235, 0.5524], ["O", "2a", 0.7176, 0.327, 0.9039]], "relaxed_in": "r²SCAN+rVV10", "starting_structure": "a measured one, of the deuterated compound, from the Crystallography Open Database"}, "values": {"filled_shells": {"C 2p": {"electrons_per_atom": 3.0, "centre_eV": -3.86, "lower_mark_eV": -7.9, "upper_mark_eV": -1.4}, "H 1s": {"electrons_per_atom": 0.7, "centre_eV": -4.19, "lower_mark_eV": -9.0, "upper_mark_eV": -1.4}, "O 2p": {"electrons_per_atom": 4.8, "centre_eV": -3.07, "lower_mark_eV": -7.6, "upper_mark_eV": -0.1}}, "shares_within_0.3_eV_of_the_valence_band_top_percent": {"O 2p": 61, "C 2p": 27, "H 1s": 10, "the rest": 2}, "shares_within_0.3_eV_of_the_conduction_band_bottom_percent": {"H 1s": 46, "C 2p": 16, "O 2p": 1, "the rest": 37}, "shares_of_the_highest_filled_state_percent": {"O 2p": 61, "C 2p": 26, "H 1s": 11, "the rest": 2}, "shares_of_the_lowest_empty_state_percent": {"H 1s": 45, "C 2p": 17, "O 2p": 1, "the rest": 37}}, "ground_state": {"method": "r²SCAN+rVV10", "program": "our DFT code", "energy_above_hull_meV_per_atom": 66, "magnetic_order": "none"}, "run_times": {"this_property": ["Our DFT code, r²SCAN+rVV10 single point with density of states (76 atoms, 48 k-points, 360-point k-mesh for the density of states): 4.4 min on 16 vCPUs (Intel Xeon)."]}}